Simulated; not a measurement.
{"formula": "NaPaNp2O8", "space_group": "C2", "property": "effective masses", "method": {"name": "r²SCAN without spin–orbit coupling or phonons, as the bare bands' conductivity masses, averaged over each edge's carriers at 300 K", "program": "The DFT code and BoltzTraP2 26.3.1"}, "notes": ["A carrier's mass is the harmonic mean over directions.", "The distance to the next band is the least at one k-point, among the states within 0.1 eV of the edge.", "A density-of-states mass is that of one band with both spins which would hold as many carriers.", "The moments are held in their order, which a real crystal may have lost at 300 K. Another order, even of nearly the same energy, can halve or double a heavy mass.", "Values are capped at 50 mₑ. A heavier mass is only rough, and the interpolation's noise can make it far too light.", "In reality an actinide's 5f bands are much changed by spin–orbit coupling and by correlation, which are left out, so the figures for any edge that is made of them are only a rough guide.", "Coordinates of k are in the reciprocal axes of the conventional cell.", "The remaining notes are on the crystal's structure and ground state.", "Few compounds of Pa have been made, so a missing competing phase is likelier than usual.", "A partly filled 5f shell has several states in r²SCAN, and a calculation can end in one that is up to 0.1 eV per atom above the lowest, with another gap and another ranking of the magnetic orders. An order of the 5f electrons can distort a crystal far more here than it really does: in our tests it strained a cubic one by 3.5%.", "The ground state's moments on neptunium are the spins alone, without the orbital moments that spin–orbit coupling brings. The real moments on neptunium, and their order, may be quite different, or they may vanish.", "r²SCAN puts the filled 5f levels of neptunium too high and the empty ones too low, so the real gap may be much wider than r²SCAN's, as it was by 1.5 to 2 eV in our tests of three dioxides.", "With spin–orbit coupling a gap in r²SCAN is usually too narrow, so it needn't be nearer the real one than the gap without.", "r²SCAN can choose the wrong magnetic order, or give one to a crystal that really has none."], "caution": "Some of these results are doubtful; see the notes after them.", "structure": {"cell": {"a": 7.295, "b": 7.961, "c": 6.22, "beta": 121.14}, "sites": [["Na", "2a", 0, 0, 0], ["Pa", "2b", 0, 0.7613, 0.5], ["Np", "2a", 0, 0.5114, 0], ["Np", "2b", 0, 0.2456, 0.5], ["O", "4c", 0.1021, 0.5163, 0.7486], ["O", "4c", 0.106, 0.2422, 0.2617], ["O", "4c", 0.1322, 0.7616, 0.2603], ["O", "4c", 0.158, 0.9923, 0.7278]], "relaxed_in": "r²SCAN", "starting_structure": "a calculated one from the Alexandria database"}, "values": {"electron_mass_mₑ": "over 50", "electron_masses_by_direction_mₑ": {"at 15° from c": "over 50", "at 15° from the normal to the bc plane": "over 50", "along b": "over 50"}, "electron_density_of_states_mass_mₑ": 33, "effective_density_of_conduction_states_at_300_K_per_cm3": 4.7e+21, "conduction_bottom_at": "Γ", "distance_to_the_next_conduction_band_of_its_spin_eV": 0.18, "distance_to_the_conduction_bottom_of_the_other_spin_eV": 0.02, "hole_mass_mₑ": 12, "hole_masses_by_direction_mₑ": {"at 20° from the normal to the bc plane": 10, "along b": 11, "at 20° from c": 18}, "hole_density_of_states_mass_mₑ": 6.2, "effective_density_of_valence_states_at_300_K_per_cm3": 3.9e+20, "valence_top_at": "zone-boundary point k = (0, 0, 0.5)", "distance_to_the_next_valence_band_of_its_spin_eV": 0.23, "distance_to_the_valence_top_of_the_other_spin_eV": 0.06}, "ground_state": {"method": "r²SCAN", "program": "dft", "energy_above_hull_meV_per_atom": 41, "magnetic_order": "ferrimagnetic"}, "notes_on_the_results": {"notes": ["Electrons, whose edge lies at Γ: 87 mₑ at 15° from c, 160 at 15° from the normal to the bc plane and 230 along b, with a harmonic mean of 130. Their density-of-states mass, that of one band with both spins which would hold as many carriers as all their valleys do, is 32.9 mₑ. At the edge's own wavevector, the next band of its spin lies 0.30 eV higher. Among the states within 0.1 eV of the edge, that vertical distance falls to about 0.18 eV. The other spin's edge lies about 0.02 eV higher.", "HSE06 puts the valence top near k = (0, 0.67, 0), so the holes' masses may differ from these.", "The gap of these bands, 1.13 eV, is well under HSE06's, 3.20, so their edges may be other states than the real ones, or have other shapes.", "The remaining notes are on the crystal's structure and ground state.", "The crystal's relaxation began in space group I-4m2 with 12 atoms in the primitive cell, and didn't keep that symmetry.", "Against the structure on which the magnetic orders were first compared, the lowest one's relaxation strains the crystal by up to 5.7% and shifts atoms by up to 0.28 Å."], "on_the_method": {"known_error": "We have no test on magnets or on bands as narrow as its electrons' and holes', whose masses depend strongly on the functional, and whose real carriers often hop as small polarons."}}, "run_times": {"this_property": ["r²SCAN single point with band energies, 4 runs (12 atoms, 294 k-points, spin-polarised): from 46 s to 2.2 min (both of those: bands at 320 k-points) on 16 vCPUs, summing to 6.2 min.", "BoltzTraP2, band interpolation and Boltzmann transport (12 atoms, 11 bands, 218 irreducible k-points): 9 s on 4 vCPUs (AMD EPYC).", "Together these used 1.7 vCPU-hours."]}}